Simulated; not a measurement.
{"formula": "HfZr2C2", "space_group": "Immm", "property": "orbital make-up of the electronic states", "method": {"name": "r²SCAN, with Löwdin's projections of the states", "program": "our DFT code", "known_error": "In our tests on 61 crystals, our DFT code and VASP agreed within 0.05 eV on a centre and 1 point on a share nine times in ten, but another choice of orbitals often changes a share by 10 to 60% of itself, and typically moves a centre by 0.1 eV, or by 0.3 for an early metal's d and 0.7 for a metal's p."}, "notes": ["Our DFT code projects the states on free atoms' orbitals, made orthogonal by Löwdin's method, and our own script averages over energy, so counts and shares are approximate.", "A shell's centre is the mean energy of the middle 80% of its filled states, over all its element's atoms, and its marks are the means around their 10% and 90% points. Its count includes its share of the bonds, so a formally empty shell has one too.", "Energies are from the Fermi level, and states are counted down to −17 eV. A shell may have gaps between its marks, so its centre is a mean and needn't be a level. Weight in a distant band can pull a mark far out, and the centre too.", "Densities of states are of both spins, and are converged to about 5%, except beside narrow peaks and in dips. Those at the Fermi level are averaged over about 0.1 eV, so beside a steep edge they take in its tail.", "The rest of the states lies in shells that aren't named, such as most elements' outer s, or in no orbital, as between the atoms. Most metals' empty p shells aren't projected on, so their neighbours' counts and shares take in part of that weight.", "These states are calculated without spin–orbit coupling, which would split Hf 5d."], "structure": {"cell": {"a": 3.319, "b": 4.698, "c": 9.901}, "sites": [["Hf", "2a", 0, 0, 0], ["Zr", "4i", 0, 0, 0.3216], ["C", "4j", 0.5, 0, 0.1648]], "relaxed_in": "r²SCAN", "starting_structure": "a calculated one from the Alexandria database"}, "values": {"filled_shells": {"Hf 5d": {"electrons_per_atom": 2.8, "centre_eV": null, "lower_mark_eV": null, "upper_mark_eV": -0.5}, "Zr 4d": {"electrons_per_atom": 2.8, "centre_eV": -2.63, "lower_mark_eV": null, "upper_mark_eV": -0.5}, "C 2p": {"electrons_per_atom": 3.3, "centre_eV": -3.14, "lower_mark_eV": -4.7, "upper_mark_eV": -1.9}}, "states_at_the_fermi_level_per_eV_per_atom": 0.44, "mean_states_per_eV_per_atom_in_ranges_from_the_fermi_level": {"−1.5 to 0 eV": 0.48, "−0.3 to 0 eV": 0.39, "0 to 0.3 eV": 0.44, "0 to 1.5 eV": 0.45}, "shares_at_the_fermi_level_percent": {"Zr 4d": 52, "Hf 5d": 35, "C 2p": 8, "the rest": 4}, "states_at_the_fermi_level_per_eV_per_atom_of_its_element": {"Hf 5d": 0.78, "Zr 4d": 0.58, "C 2p": 0.092}}, "ground_state": {"method": "r²SCAN", "program": "our DFT code", "energy_above_hull_meV_per_atom": 70, "magnetic_order": "none"}, "notes_on_the_results": {"notes": ["Part of Hf 5d lies far down, among the s bands, which pull its lower mark down to −8.1 eV, and can pull its centre too, which comes out at −2.58 eV, so neither is given as a value.", "Part of Zr 4d lies far down, among the s bands, which pull its lower mark down to −7.7 eV, so that isn't given as a value.", "Within 1.5 eV of the Fermi level the density of states, per eV and atom and averaged over about 0.1 eV, is highest (0.64) at +0.80 eV. Within 1.5 eV of the Fermi level it is lowest (0.32) at the upper end of that range."]}, "run_times": {"this_property": ["Our DFT code, r²SCAN single point with density of states (5 atoms, 11×11×11 k-mesh, 21×21×21 k-mesh for the density of states): 21 s on 16 vCPUs (AMD EPYC)."]}}